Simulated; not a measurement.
{"formula": "Ag2GaBSe4", "space_group": "I-4", "property": "point defect", "of": {"defect": "Si on Ga's site"}, "method": {"name": "HSE06 supercell at one k-point, with the atoms held where r²SCAN left them after a search in PBEsol, and corrected for its size", "program": "VASP 6.6.1, with our DFT code for the band gap and the permittivities, and pydefect 0.10.1 for the correction", "known_error": "Twenty donors' levels were 0.13 eV from measured ones on average, but the eight deeper than 0.1 eV were 0.3 off and the worst 1.2."}, "notes": ["Charges from +1 to −1 were calculated, in a supercell of 48 atoms whose images lie 10.6 Å apart. There, at one mean-value k-point, away from Γ, VASP relaxed twelve defect structures with PBEsol, and then, with r²SCAN, the best at each charge that the defect held. A relaxation stops, often at its first step in the second functional, once it is predicted to gain under 4 meV more in the first or 8 meV in the second, and that gain is counted. One that runs out of steps may have up to 50 meV left. The size correction (after Kumagai and Oba) uses a static permittivity of 10.1 to 11.0 by axis.", "Only the nearest neighbours are listed, so longer bonds may be left out.", "The remaining notes are on the crystal's structure and ground state.", "r²SCAN puts Cu's and Ag's filled d levels too high, so such a compound's gap is typically 0.6 to 1.1 eV too narrow, and can close."], "values": {"host_band_gap_eV": 1.93, "stable_charges": [1, -1], "transition_levels": [{"charges": "+1/-1", "above_valence_band_eV": 1.73, "below_conduction_band_eV": 0.21}]}, "structure": {"cell": {"a": 5.883, "c": 10.154}, "sites": [["Ag", "2a", 0, 0, 0], ["Ag", "2c", 0, 0.5, 0.25], ["Ga", "2b", 0, 0, 0.5], ["B", "2d", 0, 0.5, 0.75], ["Se", "8g", 0.1935, 0.2786, 0.6366]], "relaxed_in": "r²SCAN", "starting_structure": "a calculated one from the Alexandria database"}, "ground_state": {"method": "r²SCAN", "program": "our DFT code", "energy_above_hull_meV_per_atom": 29, "magnetic_order": "none"}, "notes_on_the_results": {"notes": ["VASP then ran HSE06 on three of the defect's structures and on the perfect cell, with the atoms held. Those are the states that were stable in r²SCAN or might become so, and the hybrid hasn't tested any other charge. The valence-band top is the perfect cell's highest level, moved by r²SCAN's step from its k-point to the true top, and the gap of 1.9 eV is HSE06's by our DFT code.", "As the Fermi level rises through the gap, the defect's charge goes from +1 to −1. (+1/−1) lies 1.73 eV above the valence-band top and 0.21 eV below the conduction-band bottom. It takes more than one electron at once (negative U), and there the charge 0 lies 0.19 eV higher by a hydrogen-like estimate.", "Counting from the valence-band top, the study from r²SCAN's energies, in the same gap, has (+1/−1) at 1.61 eV.", "At a charge of +1, it has 4 Se at 2.33 Å, where Ga had 4 Se at 2.43 Å. At a charge of −1, it has 3 Se at 2.43 to 2.46 Å and 2 Ag at 2.58 to 2.78 Å, where Ga had 4 Se at 2.43 Å (of which 1 Se is now 3.75 Å away), and lies 1.6 Å off the site."]}, "run_times": {"this_property": ["Our DFT code, r²SCAN single point (8 atoms, 4×4×4 k-mesh): 5 s on 4 vCPUs (AMD EPYC 9R45).", "Our DFT code, HSE06 single point with band energies (8 atoms, 5×5×5 k-mesh, bands at 1 k-point): 82 s on 16 vCPUs (AMD EPYC).", "Our DFT code, r²SCAN single point with band energies (8 atoms, 5×5×5 k-mesh, bands at 4 k-points): 12 s on 4 vCPUs (AMD EPYC).", "Our DFT code, r²SCAN DFPT Γ-point phonons, permittivity and Born charges with their ground state (8 atoms, 128 k-points, 432-point k-mesh for the density and further k-points of its own for the field's response): 77 s on 16 vCPUs (AMD EPYC).", "pydefect, finite-size charge corrections, 17 runs: 2 to 3 s each on 4 vCPUs (AMD EPYC), summing to 44 s.", "Its runs, timed or not, include those on the perfect crystal, and the semilocal search for the defect's structures."]}}